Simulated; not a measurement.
{"formula": "Ca3Pt2P4", "space_group": "C2/m", "property": "relaxed structure and formation energy", "method": {"name": "r²SCAN", "program": "our DFT code", "known_error": "On compounds other than oxides and halides in our tests, it missed measured formation enthalpies by 0.06 eV per atom and volumes by 1.6% on average. Its competing phases and elements may have used any of our builds. Put on one zero, their energies agreed within 0.13 meV per atom in nine of ten, but about one magnetic run in fifty ended in another state."}, "notes": ["A learned potential took the relaxation's first steps, and DFT finished it. No distortion of lower symmetry was looked for, except any that an order of spins or orbitals brings, so the crystal may be unstable against one.", "The values with spin–orbit coupling rest on a further run, with no atom moved. All the others leave it out. In our tests on six compounds, our DFT code and VASP differed by 0.01 eV per atom on average in the coupling's effect on the formation energy.", "The hull is built from a list of measured and predicted phases of these elements, in the same method. Most of those were relaxed by a learned potential and then loosely by DFT, which in a few left the potential's cell as it was.", "In our tests the cohesive energies of 22 transition metals missed by 0.4 eV per atom on average, and a compound carries its elements' errors in proportion.", "The states at the Fermi level are averaged over about 0.1 eV.", "A label such as Ca1 counts that element's sites, in the structure's order.", "The formation energy is relative to fcc Ca, fcc Pt and black P (measured enthalpies usually start from red P or else from white P, which lies higher).", "Our list of phases has no other structure of this formula, so none was compared."], "structure": {"cell": {"a": 10.752, "b": 4.127, "c": 7.953, "beta": 98.03}, "sites": [["Ca", "2a", 0, 0, 0], ["Ca", "4i", 0.3329, 0, 0.3302], ["Pt", "4i", 0.391, 0, 0.7189], ["P", "4i", 0.0531, 0, 0.3886], ["P", "4i", 0.2753, 0, 0.9416]], "relaxed_in": "r²SCAN", "before_relaxation": {"source": "a calculated one from the Alexandria database", "space_group": "C2/m", "cell": {"a": 10.811, "b": 4.15, "c": 7.988, "beta": 98.04}, "sites": [["Ca", "2a", 0, 0, 0], ["Ca", "4i", 0.3324, 0, 0.3304], ["Pt", "4i", 0.3914, 0, 0.7189], ["P", "4i", 0.053, 0, 0.3888], ["P", "4i", 0.2751, 0, 0.9423]]}}, "values": {"formation_energy_eV_per_atom": -1.164, "energy_above_hull_meV_per_atom": 41, "cohesive_energy_eV_per_atom": 4.63, "band_gap_eV": 0.0, "states_at_fermi_level_per_eV_per_atom": 0.34, "unenhanced_sommerfeld_coefficient_mJ_per_K2_per_mol_of_atoms": 0.8, "density_g_per_cm3": 6.03, "volume_Å3_per_atom": 19.41, "magnetic_order": "none", "formation_energy_with_spin_orbit_eV_per_atom": -1.153, "band_gap_with_spin_orbit_eV": 0.0, "states_at_fermi_level_with_spin_orbit_per_eV_per_atom": 0.34, "dimensions_of_bonding": 3, "is_polar": false, "nearest_neighbours_Å": {"P–P": 2.24, "Pt–P": 2.3, "Ca–Pt": 3.05, "Ca–P": 3.06}, "neighbours": {"Ca1": "8 P (4 at 3.06 and 4 at 3.16 Å) and 4 Pt at 3.15 Å", "Ca2": "4 Pt (1 at 3.05, 1 at 3.07 and 2 at 3.15 Å) and 8 P at 3.07 to 3.16 Å", "Pt": "3 P (1 at 2.30 and 2 at 2.34 Å) and 6 Ca (1 at 3.05, 1 at 3.07 and 4 at 3.15 Å) [PtP₃ trigonal plane]", "P1": "1 P at 2.24 Å, 2 Pt at 2.34 Å and 6 Ca at 3.06 to 3.16 Å", "P2": "1 Pt at 2.30 Å, 2 P at 2.36 Å and 6 Ca at 3.06 to 3.16 Å"}, "shortest_distances_of_other_pairs_Å": {"Ca–Ca": 3.96}, "lowest_mixture_of_other_formulas": [{"formula": "CaPtP", "space_group": "Pmc2_1", "share_of_atoms": 0.5, "formation_energy_eV_per_atom": -1.29, "structure_is_from": "the Materials Project"}, {"formula": "CaP", "space_group": "P-62m", "share_of_atoms": 0.333, "formation_energy_eV_per_atom": -1.283, "structure_is_from": "the Materials Project"}, {"formula": "PtP2", "space_group": "Pa-3", "share_of_atoms": 0.167, "formation_energy_eV_per_atom": -0.794, "structure_is_from": "the Materials Project"}], "energy_above_that_mixture_meV_per_atom": 41}, "notes_on_the_results": {"notes": ["Through its 8 P, Ca1 shares faces with 6 Ca, edges with 6 Ca and 4 Pt, and corners with 8 Ca and 2 Pt. Through its 8 P, Ca2 shares faces with 6 Ca, edges with 6 Ca and 4 Pt, and corners with 8 Ca and 5 Pt. Through its 3 P, Pt shares edges with 6 Ca, and corners with 6 Ca and 2 Pt (Pt–P–Pt 123°).", "The relaxed crystal is itself among the listed phases, one from Alexandria.", "No moments survive from a start with parallel spins."]}, "run_times": {"relaxation_and_ground_state": ["The learned potential PET-MAD, first guess at the structure, which DFT may not use (9 atoms): 14 s on 4 vCPUs (AMD EPYC).", "Our DFT code, r²SCAN single point, 2 runs (9 atoms): 9 s (60 k-points, spin-polarised) and 11 s (200 k-points, light settings) on 4 vCPUs (AMD EPYC).", "Our DFT code, r²SCAN single point, 2 runs (9 atoms): 8 s (200 k-points, spin-polarised, light settings) and 10 s (576 k-points) on 16 vCPUs (AMD EPYC).", "Our DFT code, r²SCAN relaxation, 2 runs (9 atoms, 6 steps): 10 s (225 k-points) and 18 s (576 k-points) on 16 vCPUs (AMD EPYC).", "Our DFT code, r²SCAN single point with band energies (9 atoms, 240 k-points, bands at 353 k-points): 11 s on 16 vCPUs (AMD EPYC).", "Our DFT code, r²SCAN single point with density of states (9 atoms, 108 k-points, 864-point k-mesh for the density of states): 8 s on 16 vCPUs (AMD EPYC).", "Our DFT code, r²SCAN+SOC single point with density of states (9 atoms, 108 k-points, 864-point k-mesh for the density of states): 38 s on 16 vCPUs (AMD EPYC).", "Together these used 30 vCPU-minutes."]}}